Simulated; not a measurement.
{"formula": "Na2SbF5", "space_group": "P2_12_12_1", "property": "band gap under pressure", "method": {"name": "r²SCAN, from cells of slightly less and more volume with the shape and atoms relaxed, at 0 K", "program": "dft", "known_error": "In our tests of r²SCAN on nine mostly stiff crystals without moments, the gap's dE/d ln V was on average 1.0 eV from the measured one and its dE/dP 7 meV per GPa, though a soft crystal's error per GPa can be many times that."}, "notes": ["The slopes leave out spin–orbit coupling, which can change them.", "The remaining notes are on the crystal's structure and ground state.", "The gap of a halide in r²SCAN is typically 25 to 35% too narrow, by our tests."], "caution": "Some of these results are doubtful; see the notes after them.", "values": {"gap_slope_with_pressure_meV_per_GPa": -7.5, "gap_slope_with_log_volume_eV": 0.16, "least_direct_gap_slope_with_log_volume_eV": 0.21, "hydrostatic_bulk_modulus_GPa": 21.1}, "structure": {"cell": {"a": 5.414, "b": 8.092, "c": 11.098}, "sites": [["Na", "4a", 0.0027, 0.1103, 0.2385], ["Na", "4a", 0.0799, 0.6447, 0.9352], ["Sb", "4a", 0.0128, 0.0766, 0.8797], ["F", "4a", 0.1135, -0.0015, 0.7091], ["F", "4a", 0.1384, 0.5554, 0.4475], ["F", "4a", 0.1811, 0.36, 0.2058], ["F", "4a", 0.1735, 0.3627, 0.627], ["F", "4a", 0.2185, 0.1022, 0.4259]], "relaxed_in": "r²SCAN", "starting_structure": "a calculated one from the Materials Project"}, "ground_state": {"method": "r²SCAN", "program": "dft", "energy_above_hull_meV_per_atom": 0, "band_gap_eV": 5.4, "band_gap_with_spin_orbit_eV": 5.36, "magnetic_order": "none"}, "notes_on_the_results": {"notes": ["With 2% less and more volume (steps of 0.02 in ln V), and the shape and atoms relaxed, the pressure changes by +0.42 and −0.43 GPa, which is a bulk modulus of 21.1 GPa. Each 1% of volume changes a by 0.27%, b by 0.27% and c by 0.46%.", "The r²SCAN gap changes by −6 meV when squeezed and by +1 meV when stretched, so dE/d ln V is 0.16 eV and dE/dP is −7.5 meV per GPa. The two sides differ, so that slope is rough.", "The least direct gap changes by −7 meV when squeezed and by +2 meV when stretched, so its dE/d ln V is 0.21 eV and its dE/dP is −10.1 meV per GPa. The two sides differ, so that slope is rough.", "A slope of under 1 eV in the volume is within the method's error, so even its sign is unsure.", "The remaining notes are on the crystal's structure and ground state.", "Learned potentials relaxed some other structures of this formula and put them higher, and DFT didn't calculate them, so one may still be lower."]}, "run_times": {"this_property": ["r²SCAN relaxation in a fixed cell, 8 runs (32 atoms, 90 k-points): from 33 s (3 steps) to 90 s (7 steps) on 16 vCPUs (AMD EPYC), summing to 7.0 min.", "r²SCAN single point with band energies, 3 runs (32 atoms, 24 k-points, bands at 55 k-points): 28 to 30 s each on 16 vCPUs (AMD EPYC), summing to 88 s.", "Together these used 2.3 vCPU-hours."]}}